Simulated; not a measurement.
{"subject": "Diffusion of one Bi adatom on Re(0001)", "series": ["Adatoms on Re(0001), in which the adatom changes", "Bi adatoms on metals' close-packed faces, in which the substrate's metal changes"], "substrate": "The cell has Re₆₄ and one adatom, in 11.01 × 11.01 Å at 60°, and is 22.2 Å high. It was cut from the hcp crystal (a = 2.752 Å in r²SCAN+rVV10, and r²SCAN+rVV10's c/a of 1.618), with close-packed rows along x, and its lowest 32 atoms are held. The clean slab was relaxed in each semilocal method, also from one random shake, which found nothing lower by over 0.02 eV. No other reconstruction was tried, whatever the real face does.", "method": {"r²SCAN+rVV10": "Plane-wave PAW in the DFT code, with a cutoff of 450 eV (the middle of a smooth one), 3 × 3 k-points centred on Γ, Gaussian smearing of 0.15 eV extrapolated to zero, and a dipole correction. Sites and saddles were run without spin, unless a test of each found a lower magnetic state. Each site and saddle is converged to 0.03 eV/Å on DFT's own forces, and each saddle's DFT curvature along its path is negative or nearly zero, unless a doubt says otherwise. Forces had an SCF tolerance of 1e-6 eV an atom, which is looser than the default. Each energy had the default, and the program's search for lower electronic states.", "PBEsol": "Converged in the same way at its own lattice constant (-0.0%), with a cutoff of 420 eV. Its points began at r²SCAN+rVV10's, and it had no search of its own for other sites or paths.", "RPBE": "Converged in the same way at its own lattice constant (+1.2%), with a cutoff of 420 eV. Its points began at r²SCAN+rVV10's, and it had no search of its own for other sites or paths.", "search": "The learned potential PET-MAD-S v1.6.0 and then PET-OMat-S v1.0.0, corrected to this case's 21 r²SCAN+rVV10 points, proposed the structures. From 6 unlike places it found 2 sites and traced 2 paths between sites, and 4 exchanges with one surface atom, of which DFT followed the lowest if it came within about 0.6 eV of the hops. Every energy here is DFT's, but which sites a saddle joins, and the stability of each point in other directions, rest on that corrected potential. An exchange that DFT didn't follow can still end far below the adatom's lowest site.", "left_out": "The energies have no zero-point or thermal part, and no spin–orbit coupling. The cell is neutral, and the surface has no defects but those named."}, "known_errors": ["Against 87 measured barriers on flat faces, mostly of metals, r²SCAN+rVV10's median error is 26% (0.08 eV), more often too high than too low, which misses our mark of 20%. Between cases that share an adatom or a substrate and differ by over 0.1 eV, it has the right order in 169 of 186 pairs, with a mean error of 47% of the mean difference. The measurements have errors too, and those of different laboratories sometimes differ severalfold. On the 67 that all three have, the median errors are 25% in r²SCAN+rVV10, 26% in PBEsol and 19% in RPBE.", "Against 26 measured adsorption energies of metal atoms, nearly all on metals, r²SCAN+rVV10's median error is 26% (0.53 eV; always guessing the measured median gives 15%), and it binds too strongly in 21. That misses our mark of 10%.", "A harder search from other starts, begun on another potential, was made for 24 random cases of this sort. It changed none of 31 barriers by over 0.03 eV, and 2 more had a value in only one of the searches. Rearranged structures are only met by chance, and it met one over 0.1 eV below the usual search's lowest in 1 of those cases. In one its lowest site was 1.6 eV (20%) higher.", "In 15 random cases on flat metals, two more layers with a finer k-mesh and more vacuum changed barriers by a mean of 0.01 eV (2% of their mean size) and at most 0.03 eV, and adsorption energies by a mean of 0.04 eV (1% or less of their mean size) and at most 0.14 eV. In 1 case the larger cell gave no barrier. In one more the two cells' lowest sites were unlike structures, 2.8 eV apart.", "In 11 random cases on flat metals, a wider cell changed barriers by a mean of 0.01 eV (3% of their mean size) and at most 0.07 eV, and adsorption energies by a mean of 0.04 eV (1% of their mean size) and at most 0.11 eV. In one more the two cells' lowest sites were unlike structures, 1.1 eV apart."], "meanings": "An adsorption energy is from the clean slab and the free atom, and is negative where the atom binds. A barrier for hopping is the highest saddle on the lowest route that was found from the adatom's lowest site to a copy of it, less that site's energy. A structure counts as rearranged, and not as a site, if an atom of the slab has left its place, or if the adatom lies over 2 Å below where it would touch the slab from above (by covalent radii).", "energies_eV": {"barrier for hopping, in the easiest direction": {"r²SCAN+rVV10": 0.131, "PBEsol": 0.105, "RPBE": 0.107}, "adsorption energy": {"r²SCAN+rVV10": -3.855, "PBEsol": -4.105, "RPBE": -3.189}}, "agreement_between_methods": ["The barrier for hopping spans 0.026 eV among these 3 methods, or 23% of their mean size.", "The adsorption energy spans 0.916 eV among these 3 methods, or 25% of their mean size.", "They agree on the sign of each energy that more than one of them gives."], "rates_per_second": {"about": "At 25, 100, 250 and 400 °C, for crossing one copy of that saddle from the site that its barrier counts from, by transition-state theory with no tunnelling or recrossing. Every method takes r²SCAN+rVV10's prefactors, which treat the adatom alone, on a held slab, as a quantum harmonic oscillator. The prefactors haven't been checked against measurements, and an error of 0.1 eV in a barrier changes a rate 49-fold at 25 °C and 5.6-fold at 400 °C.", "hopping, in the easiest direction": {"prefactor": "1.0e12, 1.0e12, 1.0e12, 1.0e12 (from vibrations of 1.3, 1.3 and 3.8 THz at the site, and 1.7 and 3.8 THz across the saddle)", "note": "The barrier is under 3 kT from 250 °C in r²SCAN+rVV10, PBEsol and RPBE. The motion is then no longer by separate hops, and the rate is only a scale.", "r²SCAN+rVV10": "6.1e9, 1.7e10, 5.5e10, 1.0e11", "PBEsol": "1.7e10, 3.8e10, 9.8e10, 1.6e11", "RPBE": "1.6e10, 3.6e10, 9.3e10, 1.6e11", "fastest_over_slowest": "2.8, 2.2, 1.8, 1.6"}}, "routes_in_r²SCAN+rVV10": {"barrier for hopping, in the easiest direction": "Routes of this height span the whole plane. On the corrected potential one of them has 2 moves, of 1.6 and 1.6 Å, and advances by (1.4, 2.4) Å."}, "sites_and_saddles_in_r²SCAN+rVV10": {"lowest site": {"place": "an fcc hollow (above no atom of the second layer)", "nearest_neighbours_A": "2 Re at 2.81, 1 Re at 2.82", "height_over_the_clean_slab's_outermost_atom_A": 2.38, "most_displaced_atom_of_the_slab": "Re, by 0.09 Å", "adatom's_Bader_charge_e": 0.12, "adatom's_Hirshfeld_moment_muB": 0.0, "change_in_the_work_function_eV": -0.28, "atoms_around_the_adatom_A": "Bi 0.00 0.00 0.00; Re -1.41 0.81 -2.29; Re 1.41 0.81 -2.29; Re 0.00 -1.63 -2.29; Re 0.00 3.17 -2.40; Re -2.74 -1.59 -2.39; Re 2.74 -1.59 -2.40"}, "saddle of the hop": {"energy_over_the_lowest_site_eV": 0.131, "place": "0.3 Å from an hcp hollow (above an atom of the second layer)", "nearest_neighbours_A": "2 Re at 2.75, 1 Re at 3.03", "height_over_the_clean_slab's_outermost_atom_A": 2.34, "most_displaced_atom_of_the_slab": "Re, by 0.09 Å", "adatom's_Bader_charge_e": 0.1, "adatom's_Hirshfeld_moment_muB": 0.0, "change_in_the_work_function_eV": -0.27, "adatom's_rough_share_of_the_motion_along_the_path": 0.96, "atoms_around_the_adatom_A": "Bi 0.00 0.00 0.00; Re -0.32 1.49 -2.29; Re 1.14 -1.03 -2.29; Re -1.70 -0.98 -2.30; Re 2.44 1.41 -2.31; Re -3.04 1.42 -2.34; Re -0.29 -3.34 -2.33"}, "other site 1": {"energy_over_the_lowest_site_eV": 0.121, "place": "an hcp hollow (above an atom of the second layer)", "nearest_neighbours_A": "1 Re at 2.81, 2 Re at 2.82", "height_over_the_clean_slab's_outermost_atom_A": 2.32, "most_displaced_atom_of_the_slab": "Re, by 0.08 Å", "adatom's_Bader_charge_e": 0.09, "adatom's_Hirshfeld_moment_muB": 0.0, "change_in_the_work_function_eV": -0.25, "atoms_around_the_adatom_A": "Bi 0.00 0.00 0.00; Re 1.43 -0.83 -2.28; Re 0.00 1.66 -2.28; Re -1.44 -0.83 -2.28; Re 2.74 1.58 -2.31; Re 0.00 -3.16 -2.31; Re -2.74 1.58 -2.31"}}, "clean_surface": {"work_function_eV": {"r²SCAN+rVV10": 5.11, "PBEsol": 5.07, "RPBE": 4.8}, "top_layer's_d_band_centre_from_the_Fermi_level_eV": {"r²SCAN+rVV10": {"Re": -0.39}}}, "free_atom": {"moment_muB": {"r²SCAN+rVV10": 3.0, "PBEsol": 3.0, "RPBE": 3.0}}, "run_times": ["r²SCAN+rVV10 relaxation of a bulk metal in the DFT code (2 atoms): 15 s on 8 vCPUs (AMD EPYC).", "r²SCAN+rVV10 relaxation of a clean slab (64 atoms): 492 s on 16 vCPUs (AMD EPYC).", "search for sites and paths on the learned potential PET-MAD-S v1.6.0 (65 atoms): 197 s on 8 vCPUs (AMD EPYC).", "r²SCAN+rVV10 single points that steer the search in the DFT code, 2 runs (65 atoms): 13 to 16 s each on one H100.", "search for sites and paths on the learned potential PET-OMat-S v1.0.0, corrected to the DFT points so far, 3 runs (65 atoms): 90 to 306 s each on 8 vCPUs (AMD EPYC).", "r²SCAN+rVV10 points that settle a minimum, and its search for lower states, in the DFT code, 2 runs (65 atoms): 53 to 61 s each on one H100.", "r²SCAN+rVV10 points that settle a saddle, and its search for lower states, in the DFT code (65 atoms): 61 s on one H100.", "r²SCAN+rVV10 single point of a clean slab, with the search for lower states, in the DFT code (64 atoms): 367 s on 16 vCPUs (AMD EPYC).", "r²SCAN+rVV10 states of a free atom in the DFT code (1 atoms): 44 s on 8 vCPUs (AMD EPYC).", "r²SCAN+rVV10 single points for the adatom's vibrations in the DFT code, 2 runs (65 atoms): 22 to 25 s each on one H100.", "PBEsol relaxation of a bulk metal in the DFT code (2 atoms): 9 s on 8 vCPUs (AMD EPYC).", "PBEsol relaxation of a clean slab, 2 runs (64 atoms): 19 to 189 s each on 16 vCPUs (AMD EPYC).", "PBEsol single point of a clean slab, with the search for lower states, in the DFT code (64 atoms): 184 s on 16 vCPUs (AMD EPYC).", "PBEsol states of a free atom in the DFT code (1 atoms): 13 s on 8 vCPUs (AMD EPYC).", "PBEsol points that settle a minimum, and its search for lower states, in the DFT code, 2 runs (65 atoms): 25 to 28 s each on one H100.", "PBEsol points that settle a saddle, and its search for lower states, in the DFT code (65 atoms): 32 s on one H100.", "RPBE relaxation of a bulk metal in the DFT code (2 atoms): 8 s on 8 vCPUs (AMD EPYC).", "RPBE relaxation of a clean slab, 2 runs (64 atoms): 14 to 177 s each on 16 vCPUs (AMD EPYC).", "RPBE single point of a clean slab, with the search for lower states, in the DFT code (64 atoms): 188 s on 16 vCPUs (AMD EPYC).", "RPBE states of a free atom in the DFT code (1 atoms): 14 s on 8 vCPUs (AMD EPYC).", "RPBE points that settle a minimum, and its search for lower states, in the DFT code, 2 runs (65 atoms): 24 to 32 s each on one H100.", "RPBE points that settle a saddle, and its search for lower states, in the DFT code (65 atoms): 32 s on one H100."]}